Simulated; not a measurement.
{"series": "Hyperfine couplings: oxygen vacancies in amorphous In–Zn oxide (In:Zn = 1:5)", "what_changes": "the site", "about": "These values are gathered from the members' own records, and the series may have further members that aren't given here. A pair of members is compared in the methods that have both. The methods disagree on it if two put it in opposite orders, each by more than any stated margin, and it's otherwise too close to tell if one is within that margin. Signs are counted likewise. A percentage is null where the mean size is within the margin. Agreement between methods doesn't show that they're right.", "quantities": [{"quantity": "the standard deviation of the whole ESR pattern at charge +1, in mT", "methods_and_checks": ["Plane-wave PAW DFT in VASP 6.6.1, with the potentials In_d, Ga_d_GW, Zn, O and H, at 450 eV, in a periodic amorphous cell of about 72 metal atoms, made self-consistent at the one k-point (¼, ¼, ¼). Each run begins with a rough one in PBEsol, which in a charged cell gives a BRMIX warning, as it starts from neutral atoms. Every run is a single point at a structure that r²SCAN relaxed in our DFT code, in a cell that a learned potential had quenched. A defect's structure is a minimum from a search about one site. It needn't be the lowest there, nor its charge the stable one. The cell has one defect for about 100 O, and a uniform background cancels any charge. Its O are matched to the perfect film's by the least movement, which also names any vacant site, and a distance from the defect is from the nearest of that site and its H. r²SCAN and LAK are meta-GGAs, and HSE06 is a screened hybrid. A hyperfine coupling, as ESR or ENDOR sees it, is between the cell's one unpaired electron and a nucleus, with the atoms at rest, scalar relativity and no spin–orbit coupling. It has an isotropic (Fermi contact) part and a dipolar one, and its principal values include both. The core's polarisation is included for O, and left out for the metals. The nuclear g-factors are 5.586 for ¹H, −0.758 for ¹⁷O, 1.231 for ¹¹⁵In, 1.344 for ⁶⁹Ga and 0.350 for ⁶⁷Zn, from PySCF's table. An atom's spin is that within its own sphere, so the atoms' spins add up to less than one, and H's small sphere holds only about 37% of a neutral H atom's. The spread is the share of the atoms over which the spin lies, by the participation ratio of their spins' sizes. The pattern's standard deviation is that in field of all the ESR lines together, resolved splittings included, from the couplings of all the cell's In, Ga and H, taken as those isotopes, over all directions, at a g of 2 and in a much greater field. It isn't one line's width, and where one nucleus gives most of it, ESR may see separate lines. In, Ga and Zn count as bonded to O within 2.65, 2.35 and 2.5 Å, and to H within 2.45, 2.2 and 2.25, and H to O within 1.3. Such a form is almost never the stable one, and many sites have none. Of about 2,100, 99% lay over the mean of the two neighbouring charges in HSE06, and a neutral H atom by 1.7 to 3.2 eV. In eight small radicals in r²SCAN, each element's largest principal values were on average within 3% of those of PySCF with all electrons. In another, whose spin lies in a p orbital of O, r²SCAN's isotropic part there was 50% too large, and HSE06's 4%. At a Zn with spin in its d shell, the core's term that is left out can exceed the isotropic coupling. In six defects' cells in r²SCAN, four k-points moved the largest isotropic coupling by at most 3%, though in three the gap closed, so a larger cell, which wasn't tried, might not hold the electron so. LAK's and HSE06's values are at r²SCAN's structure, and would differ at their own. No second code has repeated a film. Against the largest principal values at ten nuclei, of interstitial Zn in ZnSe, H in CaF₂, muonium in MgO and the radicals ZnH, GaO and InO, HSE06's median miss was 5%, with eight within 30%, which passes our bars of 15% and three quarters. r²SCAN's was 5%, and LAK's 6%. But the only Ga and In among them, in GaO and InO, were 46 and 68% too small in HSE06, 30 and 44% in r²SCAN, and 10 and 12% in LAK. We found no measured coupling of a vacancy, or in a film."], "members": [{"member": "cell 1, site 129", "note": "Its form is shallow in r²SCAN, and may ionise in a larger cell.", "r²SCAN": 6.5, "LAK": 4.6, "HSE06": 5.9}, {"member": "cell 1, site 141", "note": "Its form is shallow in r²SCAN, and may ionise in a larger cell. Its form lies over another that a wider search found at its site.", "r²SCAN": 237.4, "LAK": 237.9, "HSE06": 265.7}, {"member": "cell 1, site 141, from a later search", "note": "Its form is shallow in r²SCAN, and may ionise in a larger cell.", "r²SCAN": 212.5, "LAK": 213.3, "HSE06": 236.8}, {"member": "cell 2, site 79", "note": "Its form is shallow in r²SCAN, and may ionise in a larger cell.", "r²SCAN": 16.4, "LAK": 9.7, "HSE06": 13.7}, {"member": "cell 3, site 128", "note": "Its form is shallow in r²SCAN, and may ionise in a larger cell.", "r²SCAN": 186.3, "LAK": 209.5, "HSE06": 231.1}, {"member": "cell 3, site 78", "r²SCAN": 103.3, "LAK": 100.5, "HSE06": 117.6}, {"member": "cell 3, site 88", "r²SCAN": 11.7, "LAK": 9.1, "HSE06": 10.9}, {"member": "cell 4, site 115", "note": "Its form is shallow in r²SCAN, and may ionise in a larger cell.", "r²SCAN": 9.7, "LAK": 6.5, "HSE06": 7.3}, {"member": "cell 5, site 98", "r²SCAN": 3.1, "LAK": 2.5, "HSE06": 2.6}, {"member": "cell 6, site 72", "note": "Its form is shallow in r²SCAN, and may ionise in a larger cell.", "r²SCAN": 391.9, "LAK": 415.9, "HSE06": 425.8}, {"member": "cell 6, site 99", "note": "Its form is shallow in r²SCAN, and may ionise in a larger cell.", "r²SCAN": 10.7, "LAK": 8.7, "HSE06": 9.4}], "agreement": {"margin": 1.0, "all methods": {"on_each_member's_sign": {"agree": 11, "disagree": 0}, "on_each_pair's_order": {"agree": 51, "disagree": 0, "too_close_to_tell": 4}}, "LAK against r²SCAN": {"on_each_member's_sign": {"agree": 11, "disagree": 0}, "on_each_pair's_order": {"agree": 51, "disagree": 0, "too_close_to_tell": 4}, "mean_difference": 2.61, "mean_absolute_difference_as_percent_of_the_mean_size": 5.7, "mean_absolute_difference_in_changes_between_members_as_percent_of_their_mean_size": 7.1}, "HSE06 against r²SCAN": {"on_each_member's_sign": {"agree": 11, "disagree": 0}, "on_each_pair's_order": {"agree": 53, "disagree": 0, "too_close_to_tell": 2}, "mean_difference": 12.5, "mean_absolute_difference_as_percent_of_the_mean_size": 12.9, "mean_absolute_difference_in_changes_between_members_as_percent_of_their_mean_size": 13.7}}}, {"quantity": "⁶⁷Zn's isotropic coupling at the metal with the most spin at charge +1, in MHz", "methods_and_checks": ["Plane-wave PAW DFT in VASP 6.6.1, with the potentials In_d, Ga_d_GW, Zn, O and H, at 450 eV, in a periodic amorphous cell of about 72 metal atoms, made self-consistent at the one k-point (¼, ¼, ¼). Each run begins with a rough one in PBEsol, which in a charged cell gives a BRMIX warning, as it starts from neutral atoms. Every run is a single point at a structure that r²SCAN relaxed in our DFT code, in a cell that a learned potential had quenched. A defect's structure is a minimum from a search about one site. It needn't be the lowest there, nor its charge the stable one. The cell has one defect for about 100 O, and a uniform background cancels any charge. Its O are matched to the perfect film's by the least movement, which also names any vacant site, and a distance from the defect is from the nearest of that site and its H. r²SCAN and LAK are meta-GGAs, and HSE06 is a screened hybrid. A hyperfine coupling, as ESR or ENDOR sees it, is between the cell's one unpaired electron and a nucleus, with the atoms at rest, scalar relativity and no spin–orbit coupling. It has an isotropic (Fermi contact) part and a dipolar one, and its principal values include both. The core's polarisation is included for O, and left out for the metals. The nuclear g-factors are 5.586 for ¹H, −0.758 for ¹⁷O, 1.231 for ¹¹⁵In, 1.344 for ⁶⁹Ga and 0.350 for ⁶⁷Zn, from PySCF's table. An atom's spin is that within its own sphere, so the atoms' spins add up to less than one, and H's small sphere holds only about 37% of a neutral H atom's. The spread is the share of the atoms over which the spin lies, by the participation ratio of their spins' sizes. The pattern's standard deviation is that in field of all the ESR lines together, resolved splittings included, from the couplings of all the cell's In, Ga and H, taken as those isotopes, over all directions, at a g of 2 and in a much greater field. It isn't one line's width, and where one nucleus gives most of it, ESR may see separate lines. In, Ga and Zn count as bonded to O within 2.65, 2.35 and 2.5 Å, and to H within 2.45, 2.2 and 2.25, and H to O within 1.3. Such a form is almost never the stable one, and many sites have none. Of about 2,100, 99% lay over the mean of the two neighbouring charges in HSE06, and a neutral H atom by 1.7 to 3.2 eV. In eight small radicals in r²SCAN, each element's largest principal values were on average within 3% of those of PySCF with all electrons. In another, whose spin lies in a p orbital of O, r²SCAN's isotropic part there was 50% too large, and HSE06's 4%. At a Zn with spin in its d shell, the core's term that is left out can exceed the isotropic coupling. In six defects' cells in r²SCAN, four k-points moved the largest isotropic coupling by at most 3%, though in three the gap closed, so a larger cell, which wasn't tried, might not hold the electron so. LAK's and HSE06's values are at r²SCAN's structure, and would differ at their own. No second code has repeated a film. Against the largest principal values at ten nuclei, of interstitial Zn in ZnSe, H in CaF₂, muonium in MgO and the radicals ZnH, GaO and InO, HSE06's median miss was 5%, with eight within 30%, which passes our bars of 15% and three quarters. r²SCAN's was 5%, and LAK's 6%. But the only Ga and In among them, in GaO and InO, were 46 and 68% too small in HSE06, 30 and 44% in r²SCAN, and 10 and 12% in LAK. We found no measured coupling of a vacancy, or in a film."], "members": [{"member": "cell 1, site 129, Zn 56 (3 O)", "note": "Its form is shallow in r²SCAN, and may ionise in a larger cell.", "r²SCAN": 263.0, "LAK": 266.0, "HSE06": 280.0}, {"member": "cell 2, site 79, Zn 59 (3 O)", "note": "Its form is shallow in r²SCAN, and may ionise in a larger cell.", "r²SCAN": 108.0, "LAK": 112.0, "HSE06": 120.0}, {"member": "cell 3, site 88, Zn 13 (2 O)", "r²SCAN": 321.0, "LAK": 337.0, "HSE06": 352.0}, {"member": "cell 4, site 115, Zn 53 (3 O)", "note": "Its form is shallow in r²SCAN, and may ionise in a larger cell.", "r²SCAN": 144.0, "LAK": 147.0, "HSE06": 157.0}, {"member": "cell 5, site 98, Zn 52 (3 O)", "r²SCAN": 117.0, "LAK": 110.0, "HSE06": 128.0}, {"member": "cell 6, site 99, Zn 55 (3 O)", "note": "Its form is shallow in r²SCAN, and may ionise in a larger cell.", "r²SCAN": 257.0, "LAK": 264.0, "HSE06": 276.0}], "agreement": {"margin": 10.0, "all methods": {"on_each_member's_sign": {"agree": 6, "disagree": 0}, "on_each_pair's_order": {"agree": 13, "disagree": 0, "too_close_to_tell": 2}}, "LAK against r²SCAN": {"on_each_member's_sign": {"agree": 6, "disagree": 0}, "on_each_pair's_order": {"agree": 13, "disagree": 0, "too_close_to_tell": 2}, "mean_difference": 4.33, "mean_absolute_difference_as_percent_of_the_mean_size": 3.3, "mean_absolute_difference_in_changes_between_members_as_percent_of_their_mean_size": 7.9}, "HSE06 against r²SCAN": {"on_each_member's_sign": {"agree": 6, "disagree": 0}, "on_each_pair's_order": {"agree": 13, "disagree": 0, "too_close_to_tell": 2}, "mean_difference": 17.2, "mean_absolute_difference_as_percent_of_the_mean_size": 8.5, "mean_absolute_difference_in_changes_between_members_as_percent_of_their_mean_size": 7.7}}}, {"quantity": "¹¹⁵In's isotropic coupling at the metal with the most spin at charge +1, in MHz", "methods_and_checks": ["Plane-wave PAW DFT in VASP 6.6.1, with the potentials In_d, Ga_d_GW, Zn, O and H, at 450 eV, in a periodic amorphous cell of about 72 metal atoms, made self-consistent at the one k-point (¼, ¼, ¼). Each run begins with a rough one in PBEsol, which in a charged cell gives a BRMIX warning, as it starts from neutral atoms. Every run is a single point at a structure that r²SCAN relaxed in our DFT code, in a cell that a learned potential had quenched. A defect's structure is a minimum from a search about one site. It needn't be the lowest there, nor its charge the stable one. The cell has one defect for about 100 O, and a uniform background cancels any charge. Its O are matched to the perfect film's by the least movement, which also names any vacant site, and a distance from the defect is from the nearest of that site and its H. r²SCAN and LAK are meta-GGAs, and HSE06 is a screened hybrid. A hyperfine coupling, as ESR or ENDOR sees it, is between the cell's one unpaired electron and a nucleus, with the atoms at rest, scalar relativity and no spin–orbit coupling. It has an isotropic (Fermi contact) part and a dipolar one, and its principal values include both. The core's polarisation is included for O, and left out for the metals. The nuclear g-factors are 5.586 for ¹H, −0.758 for ¹⁷O, 1.231 for ¹¹⁵In, 1.344 for ⁶⁹Ga and 0.350 for ⁶⁷Zn, from PySCF's table. An atom's spin is that within its own sphere, so the atoms' spins add up to less than one, and H's small sphere holds only about 37% of a neutral H atom's. The spread is the share of the atoms over which the spin lies, by the participation ratio of their spins' sizes. The pattern's standard deviation is that in field of all the ESR lines together, resolved splittings included, from the couplings of all the cell's In, Ga and H, taken as those isotopes, over all directions, at a g of 2 and in a much greater field. It isn't one line's width, and where one nucleus gives most of it, ESR may see separate lines. In, Ga and Zn count as bonded to O within 2.65, 2.35 and 2.5 Å, and to H within 2.45, 2.2 and 2.25, and H to O within 1.3. Such a form is almost never the stable one, and many sites have none. Of about 2,100, 99% lay over the mean of the two neighbouring charges in HSE06, and a neutral H atom by 1.7 to 3.2 eV. In eight small radicals in r²SCAN, each element's largest principal values were on average within 3% of those of PySCF with all electrons. In another, whose spin lies in a p orbital of O, r²SCAN's isotropic part there was 50% too large, and HSE06's 4%. At a Zn with spin in its d shell, the core's term that is left out can exceed the isotropic coupling. In six defects' cells in r²SCAN, four k-points moved the largest isotropic coupling by at most 3%, though in three the gap closed, so a larger cell, which wasn't tried, might not hold the electron so. LAK's and HSE06's values are at r²SCAN's structure, and would differ at their own. No second code has repeated a film. Against the largest principal values at ten nuclei, of interstitial Zn in ZnSe, H in CaF₂, muonium in MgO and the radicals ZnH, GaO and InO, HSE06's median miss was 5%, with eight within 30%, which passes our bars of 15% and three quarters. r²SCAN's was 5%, and LAK's 6%. But the only Ga and In among them, in GaO and InO, were 46 and 68% too small in HSE06, 30 and 44% in r²SCAN, and 10 and 12% in LAK. We found no measured coupling of a vacancy, or in a film."], "members": [{"member": "cell 1, site 141, In 2 (4 O)", "note": "Its form is shallow in r²SCAN, and may ionise in a larger cell. Its form lies over another that a wider search found at its site.", "r²SCAN": 2264.0, "LAK": 2282.0, "HSE06": 2534.0}, {"member": "cell 1, site 141, from a later search, In 2 (4 O)", "note": "Its form is shallow in r²SCAN, and may ionise in a larger cell.", "r²SCAN": 1814.0, "LAK": 1818.0, "HSE06": 2015.0}, {"member": "cell 3, site 128, In 11 (4 O)", "note": "Its form is shallow in r²SCAN, and may ionise in a larger cell.", "r²SCAN": 1786.0, "LAK": 2026.0, "HSE06": 2234.0}, {"member": "cell 3, site 78, In 7 (4 O)", "r²SCAN": 1004.0, "LAK": 975.0, "HSE06": 1142.0}, {"member": "cell 6, site 72, In 2 (4 O)", "note": "Its form is shallow in r²SCAN, and may ionise in a larger cell.", "r²SCAN": 3814.0, "LAK": 4050.0, "HSE06": 4145.0}], "agreement": {"margin": 10.0, "all methods": {"on_each_member's_sign": {"agree": 5, "disagree": 0}, "on_each_pair's_order": {"agree": 9, "disagree": 1}}, "LAK against r²SCAN": {"on_each_member's_sign": {"agree": 5, "disagree": 0}, "on_each_pair's_order": {"agree": 9, "disagree": 1}, "mean_difference": 93.8, "mean_absolute_difference_as_percent_of_the_mean_size": 4.9, "mean_absolute_difference_in_changes_between_members_as_percent_of_their_mean_size": 12.6}, "HSE06 against r²SCAN": {"on_each_member's_sign": {"agree": 5, "disagree": 0}, "on_each_pair's_order": {"agree": 9, "disagree": 1}, "mean_difference": 278.0, "mean_absolute_difference_as_percent_of_the_mean_size": 13.0, "mean_absolute_difference_in_changes_between_members_as_percent_of_their_mean_size": 12.3}}}]}